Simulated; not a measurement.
{"formula": "Cu3In3SiSe8", "space_group": "P-4", "property": "refractive index and optical absorption", "method": {"name": "r²SCAN+rVV10 by independent particles, moved to HSE06's gap, without excitons, local fields, phonons or spin–orbit coupling", "program": "dft", "known_error": "In our tests on 54 crystals with direct gaps over 1.2 eV, it missed the refractive index measured below the gap by 3% on average, while Abbe numbers were about a quarter too high, and absorption near the edge was often only half the measured."}, "notes": ["The onsets share the error of HSE06's gap. In our tests on 80 compounds of Cu or Ag, HSE06 missed the measured gap by 0.35 eV on average, and was usually too narrow.", "The remaining notes are on the crystal's structure and ground state.", "r²SCAN+rVV10 puts Cu's and Ag's filled d levels too high, so such a compound's gap is typically 0.6 to 1.1 eV too narrow, and can close."], "caution": "Some of these results are doubtful; see the notes after them.", "structure": {"cell": {"a": 5.76, "c": 10.985}, "sites": [["Cu", "1a", 0, 0, 0], ["Cu", "2g", 0, 0.5, 0.2668], ["In", "1c", 0.5, 0.5, 0], ["In", "2g", 0, 0.5, 0.7353], ["Si", "1b", 0, 0, 0.5], ["Se", "4h", 0.2211, 0.2524, 0.1327], ["Se", "4h", 0.2316, 0.7394, 0.3986]], "relaxed_in": "r²SCAN+rVV10", "starting_structure": "a calculated one from the Materials Project"}, "values": {"refractive_index_at_long_wavelengths": 2.81, "electronic_permittivity": 7.88, "refractive_index_at_589_nm": 3.15, "refractive_index_at_589_nm_by_polarisation": {"across c": 3.16, "along c": 3.12}, "birefringence_at_long_wavelengths": 0.073, "birefringence_at_589_nm": 0.038, "abbe_number": null, "onset_of_direct_absorption_at_1_per_μm_eV": 1.45, "onset_above_band_gap_eV": 0.03, "onset_of_direct_absorption_at_10_per_μm_eV": 2.44, "direct_absorption_at_589_nm_per_μm": 6.4, "efficiency_of_an_ideal_solar_cell_0.5_μm_thick_by_direct_absorption_percent": 31.4}, "ground_state": {"method": "r²SCAN+rVV10", "program": "dft", "energy_above_hull_meV_per_atom": 6, "magnetic_order": "none"}, "notes_on_the_results": {"notes": ["Every transition is moved up by 0.74 eV, which makes the least direct gap 1.43 eV, as in HSE06. That is also its band gap.", "The transition across r²SCAN+rVV10's least direct gap, at Γ, is allowed: its Kane energy 2|p|²/m is 3.98 eV, as a mean over polarisations (6.0 across c and 0.00 along c). That is summed over the 2 transitions within about 0.03 eV of the lowest. Another strong transition lies only 0.14 eV higher, and isn't counted.", "Some polarisation reaches 1 per μm at 1.44 eV, and at 1.59 eV all of them do, a spread of 0.15 eV. By axis, it is first reached at 1.44 eV across c and 1.59 eV along c.", "Up to 8 eV, the mean ε₂, smoothed, has peaks of 6.5 at 3.2 eV and 9.3 at 5.8 eV.", "Light of 589 nm lies above the direct gap, so the index there is the real part of a complex one, which we haven't tested and which can change fast with the wavelength. The mean index rises by 0.2850 from 656 to 486 nm, for an Abbe number of 7.5, which doesn't count, since the crystal absorbs at or near those wavelengths.", "Sunlight (AM1.5G) offers 31.8 mA/cm² above the band gap of 1.43 eV, of which a film 500 nm thick on a mirror, with no reflection at its front, absorbs 30.2. With only the radiative loss of a perfect absorber with that gap, a film's efficiency would be 31.4%. That is as uncertain as the absorption near the edge.", "The shift exceeds the gap that it corrects, so the strength of the absorption near the edge is uncertain."]}, "run_times": {"this_property": ["HSE06 single point with band energies (15 atoms, 75 k-points, bands at 5 k-points): 1.9 min on 16 vCPUs (AMD EPYC).", "r²SCAN+rVV10 single point with independent-particle optics, 2 runs (15 atoms, 100 k-points): 74 s (1 k-point for the optics, 23 empty bands) and 19 min (67 empty bands) on 4 vCPUs (AMD EPYC).", "Together these used 1.9 vCPU-hours."]}}